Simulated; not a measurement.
{"property": "XPS core-level shifts at a defect", "host": "wurtzite GaN", "formula": "GaN", "space_group": "P6_3mc", "defect": "Ge on a site of Ga next to an interstitial F", "symbol": "Ge_Ga–F_i(0)", "charge": 0, "series": ["Core-level shifts of Ge in wurtzite GaN", "Core-level shifts of F in wurtzite GaN", "Core-level shifts of the host's atoms around a guest on a site of Ga next to an interstitial F in wurtzite GaN"], "method": "Every value is calculated by DFT, and not measured, in the plane-wave PAW program VASP 6.6.1. The cell has 156 sites, on a lattice from r²SCAN in our DFT code, with one mean-value k-point, a cutoff of 410 eV, a finer grid for the density than usual and the PAW files F, Ga_d_GW, Ge_d_GW and N. The start is the lowest state of this charge in an earlier search of many sites, shapes and spins, in r²SCAN and HSE06. Its relaxation is in the meta-GGA r²SCAN, as a closed shell. That state's bonds, charges and core levels are used to choose at most three atoms, within 5.5 Å of the defect. On that structure, r²SCAN, the screened hybrid HSE06 and the GGA PBEsol give each one's binding energy as the difference of two total energies (ΔSCF), without and with a whole core hole. Its electron leaves the cell, the valence electrons relax, and the atoms and the other core electrons are held. The hole has no spin, and there is no spin–orbit coupling. Such an energy holds a constant of the PAW file, so only its shift is given, from a reference in the same supercell. Our own code aligns each cell with the perfect one by its far atoms' core levels, and takes out the potential of a charged defect's images, as Kumagai and Oba's point charges (Phys. Rev. B 89, 195205) in the crystal's calculated static permittivity. Bader charges are from critic2, with the smooth valence density summed in the whole density's basins, so they can differ from all-electron ones. The warm-ups start from neutral atoms' density, which in a charged cell draws a harmless warning from VASP's mixer (BRMIX).", "definitions": "A positive shift is to a higher binding energy. It's that between two peaks of one sample, with one Fermi level, in the limit of few defects. A defect that moves the Fermi level also moves all the peaks together, which isn't counted. A charged defect's own potential is counted, with no screening by free carriers or by a nearby defect of the other sign. The initial-state part is from the Kohn–Sham core level in the ground state, and the screening part is the rest, which is negative where the electrons screen the hole better than at the reference. The final state is the one that an SCF with a closed shell reached, and there are no satellites, widths or intensities. Few atoms lie beside a dilute defect, so a shift doesn't show that its peak could be seen. A small v is a vacancy.", "lab_check": "This method missed its lab check, whose mark was a mean miss of 25%. On 36 shifts of a host's atom with one or two known bonds changed, r²SCAN's mean miss was 0.63 eV, or 56% of the measured shifts' mean size (59% in HSE06 and 52% in PBEsol). Of the 34 that were measured at 0.3 eV or more, it gave 33 the right sign and 1 almost no shift, but it gave the smaller shift of Si–H in silicon the wrong sign. All are lines of O, C, Si, Ge or As, so no metal's line was checked, and none was measured at a lone defect in a bulk crystal. They are of the same bond at a surface, at an interface or in a film, where its strain, screening and charge differ. Our shift was too large in 13 of the 14 where our defect was charged (mostly O–H), and too small in 15 of the 22 where it was neutral. On 6 shifts between two forms of a guest, mostly in heavily doped or implanted samples, r²SCAN's mean miss was 2.55 eV (89%), with every sign right. Most of that miss is from two shifts in SiO₂ between forms of opposite charge, which it made about 2.5 times too large.", "known_error": "In our tests in r²SCAN, a cell about twice as large moved 35 shifts at 16 charged defects by a mean 0.02 eV (1.5% of their mean size) and at most 0.08, and 12 shifts at 6 neutral ones by a mean 0.04 eV (6%) and at most 0.15, at a deep defect in silicon. A cutoff of 600 eV with harder PAW files for the light elements moved 20 shifts by a mean 0.01 eV (0.7%). Like atoms' core levels in the perfect cells differ by up to 0.04 eV, and mostly by under 0.01, so a shift of under 0.1 eV means little. Searching 61 defects again, with three times the random moves, found a lower state at 7 of their 183 stable charges (4%).", "notes": ["A list of an atom's neighbours stops at twelve or fourteen, and may skip mere contacts, so more atoms can lie within its range of lengths."], "lines": [{"line": "Ge 2p", "atom": "Ge1", "which": "the defect's own Ge", "neighbours_in_r²SCAN": "4 N at 1.92 to 1.94 Å and 1 F at 1.95 Å", "Bader_charge_in_r²SCAN_e": 2.1, "against": "the line of Ge_Ga(+1) in the same crystal", "shift_eV": {"r²SCAN": -0.49, "HSE06": -0.5, "PBEsol": -0.51}, "agreement_between_methods": "The three methods agree on the sign. They span 0.02 eV, or 4% of their mean size.", "parts_in_r²SCAN_eV": {"initial_state": -0.54, "screening": 0.05}, "alignment_and_images_included_in_r²SCAN_eV": -0.29, "reference_sites_in_r²SCAN": [{"neighbours": "4 N at 1.88 to 1.89 Å", "Bader_charge_e": 2.03}]}, {"line": "F 1s", "atom": "F2", "which": "the defect's own F", "neighbours_in_r²SCAN": "1 Ge at 1.95 Å, 2 Ga at 1.99 Å and 6 N at 2.28 to 2.42 Å", "Bader_charge_in_r²SCAN_e": -0.84, "against": "the line of F_N(+2) in the same crystal", "shift_eV": {"r²SCAN": -2.75, "HSE06": -2.87, "PBEsol": -2.55}, "agreement_between_methods": "The three methods agree on the sign. They span 0.32 eV, or 12% of their mean size.", "parts_in_r²SCAN_eV": {"initial_state": -3.32, "screening": 0.57}, "alignment_and_images_included_in_r²SCAN_eV": -0.63, "reference_sites_in_r²SCAN": [{"neighbours": "4 Ga at 2.19 to 2.28 Å", "Bader_charge_e": -0.83}]}, {"line": "N 1s", "atom": "N3", "which": "the N whose bonds the defect changes most, or one of several such, which is on or near a site of its own, 1.9 Å from the nearest part of the defect", "neighbours_in_r²SCAN": "1 Ge at 1.92 Å and 3 Ga at 1.98 Å", "Bader_charge_in_r²SCAN_e": -1.6, "against": "the line of N in the perfect crystal", "shift_eV": {"r²SCAN": 0.41, "HSE06": 0.42, "PBEsol": 0.38}, "agreement_between_methods": "The three methods agree on the sign. They span 0.04 eV, or 10% of their mean size.", "parts_in_r²SCAN_eV": {"initial_state": 0.48, "screening": -0.07}, "alignment_and_images_included_in_r²SCAN_eV": 0.03, "reference_sites_in_r²SCAN": [{"neighbours": "4 Ga at 1.95 Å", "Bader_charge_e": -1.61}]}], "structure_in_r²SCAN": {"shape": "One Ge lies on a 4-fold site of Ga, with 4 N at 1.92 to 1.94 Å and 1 F at 1.95 Å. One F lies between the sites, with 1 Ge at 1.95 Å, 5 Ga at 1.99 to 2.58 Å and 6 N at 2.28 to 2.42 Å. Those two atoms are 1.95 Å apart.", "largest_force_eV_per_Å": 0.03, "triplet_above_the_closed_shell_at_this_structure_and_k_point_eV": 3.14, "nearest_and_most_shifted_atoms": {"columns": "atom, x, y and z (Å from the defect's middle), Bader charge (e), and initial-state shift (eV; F 1s, Ga 2p, Ge 2p and N 1s) from its own site in the perfect crystal, or for one of the defect's own atoms from its reference", "rows": ["Ge1 0.000 -0.896 -0.379 +2.10 -0.54", "F2 0.000 0.896 0.380 -0.84 -3.32", "N3 0.000 -2.710 -1.013 -1.60 +0.48", "N4 1.604 -0.099 -1.081 -1.60 +0.14", "N5 -1.604 -0.099 -1.084 -1.60 +0.15", "N6 0.002 -1.055 1.552 -1.57 +0.21", "Ga7 -1.578 1.841 -0.383 +1.69 -0.04", "Ga8 1.578 1.841 -0.384 +1.69 -0.04", "N9 -1.681 1.876 1.620 -1.58 -0.33", "N10 1.685 1.876 1.620 -1.58 -0.32", "N11 -0.001 2.818 -1.095 -1.61 -0.40", "Ga12 -1.599 -0.001 2.187 +1.61 +0.14", "Ga13 1.602 -0.001 2.187 +1.61 +0.14", "Ga14 0.002 2.735 2.192 +1.62 -0.03", "Ga15 -3.206 -0.960 -0.406 +1.62 +0.05", "Ga16 3.208 -0.960 -0.406 +1.62 +0.04", "Ga17 -1.603 -3.688 -0.387 +1.61 +0.16", "Ga18 -3.234 2.767 2.228 +1.61 -0.21", "Ga19 3.236 2.770 2.230 +1.61 -0.21"]}, "references": {"F_N(+2)": "One F lies on a 4-fold site of N, with 4 Ga at 2.19 to 2.28 Å.", "Ge_Ga(+1)": "One Ge lies on a 4-fold site of Ga, with 4 N at 1.88 to 1.89 Å."}, "primitive_cell_Å": ["3.1839 0.0000 0.0000", "-1.5920 2.7574 0.0000", "0.0000 0.0000 5.1846"], "supercell_matrix": [[3, -1, 1], [-2, -3, 2], [1, -2, -2]], "nearest_image_Å": 12.6}, "run_times": ["r²SCAN relaxation in VASP, with core levels and a triplet's single point, 3 runs (156 to 157 atoms): 793 to 1,156 s each on 16 vCPUs (AMD EPYC).", "r²SCAN relaxation of the perfect cell in VASP, with core levels (156 atoms): 701 s on 16 vCPUs (AMD EPYC).", "r²SCAN single point in VASP, and its Bader charges in critic2, 4 runs (156 to 157 atoms): 605 to 809 s each on 16 vCPUs (AMD EPYC).", "r²SCAN single points without a core hole and with each, in VASP, from a semilocal warm-up, 4 runs (156 to 157 atoms): 970 to 1,569 s each on 16 vCPUs (AMD EPYC, Intel Xeon).", "HSE06 single point without a core hole, in VASP, from a semilocal warm-up, 4 runs (156 to 157 atoms): 2,780 to 3,532 s each on 16 vCPUs (AMD EPYC).", "HSE06 single point with a core hole, in VASP, from a semilocal warm-up, 6 runs (156 to 157 atoms): 1,786 to 3,754 s each on 16 vCPUs (AMD EPYC, Intel Xeon).", "PBEsol single points without a core hole and with each, in VASP, from a semilocal warm-up, 4 runs (156 to 157 atoms): 486 to 1,299 s each on 16 vCPUs (AMD EPYC).", "PBEsol single point without a core hole, in VASP, from a semilocal warm-up (156 atoms): 181 s on 16 vCPUs (Intel Xeon)."]}